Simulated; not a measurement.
{"formula": "SrCu3Rh4O12", "space_group": "Im-3", "property": "optical response and colour of a metal", "method": {"name": "r²SCAN+U (U = 3 eV on Cu)", "program": "dft", "known_error": "In our tests on 21 metals, its reflectance near 633 nm missed the measured one by 4 percentage points in the median, but by 19 to 28 in copper, TiN and AuAl₂, and in an earlier test by 38 in VN."}, "notes": ["The spectrum is that of independent particles, without local fields or spin–orbit coupling. The free electrons' damping isn't calculated, but taken as 0.1 eV. The transitions between bands are smeared by 0.1 eV, and their lifetimes, which would smooth peaks and dips, are left out.", "A reflectance is a flat surface's at normal incidence, and the colour is that of its mirror reflection in daylight. They and ε are means over polarisations. The film is free-standing and has that mean ε, and the sunlight is AM1.5G. The sphere is far smaller than the wavelength, and a value for a range is a mean over photon energy.", "These are the figures of the magnetic order that is given, and can change much with that order. The plasma energy and colour can be far off if the moments are false.", "The lowest plasmon is taken as the first energy at which ε₁ rises through zero with an ε₂ under 2, or under 5 if that zero is sharp.", "The remaining notes are on the crystal's structure and ground state.", "r²SCAN+U can choose the wrong magnetic order, or give one to a crystal that really has none."], "caution": "The crystal's structure or ground state is in some doubt; see the notes after the results.", "structure": {"cell": {"a": 7.462}, "sites": [["Sr", "2a", 0, 0, 0], ["Cu", "6b", 0, 0.5, 0.5], ["Rh", "8c", 0.25, 0.25, 0.25], ["O", "24g", 0, 0.1772, 0.3097]], "relaxed_in": "r²SCAN+U (U = 3 eV on Cu)", "starting_structure": "a calculated one from the Alexandria database"}, "values": {"unscreened_plasma_energy_of_free_electrons_eV": 1.8, "lowest_plasmon_eV": null, "interband_onset_eV": null, "reflectance_percent": {"450 nm": 37, "550 nm": 36, "633 nm": 33, "650 nm": 33}, "permittivity_at_633_nm": {"ε1": 11, "ε2": 6.5}, "interband_ε2": {"0.5 eV": 25, "0.75 eV": 11, "1 eV": 5.4, "1.25 eV": 2.6, "1.5 eV": 2.1, "2 eV": 6.9, "3 eV": 8.8, "5 eV": 5.6}, "colour_CIELAB": {"L*": 66, "a*": -3, "b*": -2, "C*": 4}, "sunlight_absorbed_by_an_opaque_piece_percent": 67, "daylight_through_a_10_nm_film_percent": 41, "absorption_of_a_small_sphere_in_water_um2_per_um3": {"400 to 700 nm": 13, "700 to 1350 nm": 6.2}, "mean_interband_ε2_from_800_to_2500_nm": 7.7}, "ground_state": {"method": "r²SCAN+U", "program": "dft", "energy_above_hull_meV_per_atom": 17, "magnetic_order": "ferromagnetic", "kind_of_order_is_decided_in_this_method": false}, "notes_on_the_results": {"notes": ["The mean ε₁ first rises through zero at 0.98 eV, but with an ε₂ of 6.1 that is too damped to count as a plasmon. The mean ε has no plasmon up to 24 eV.", "Up to 8 eV, the mean ε₂ of the transitions between bands has local peaks of 12 at 2.6 eV and 9.5 at 4.2 eV. It is already over 1 at 0.3 eV, the lowest energy that is looked at, so no onset is given.", "Between 0.5 and 5 eV, a small sphere of it in water absorbs with its most prominent peak at 0.97 eV, where its cross-section for each volume is 13 μm² per μm³ and ε is −0.12 + 6.2i. By 5 eV that cross-section has risen further, to 66. The sphere's plasmon needs ε₁ near −3.5 and a small ε₂.", "The remaining notes are on the crystal's structure and ground state.", "The magnetic order is undecided, since the lowest states are too close to rank with confidence.", "The Rh ions lie on a symmetry axis and, by a rough count from the net moment, may have their d level partly filled, and no run started from a Jahn–Teller distortion that alternates from ion to ion. So r²SCAN+U could have missed a gap that needs such a distortion, or an order of the orbitals or charges.", "The crystal comes out as a metal with its U, which suits insulators: a U favours moments, and an order of charges or orbitals that would open a gap can be missed.", "The ground state leaves out spin–orbit coupling, which is strong on Rh, and can change or remove the moments, and with them the order and any gap."]}, "run_times": {"this_property": ["r²SCAN+U single point with independent-particle optics (20 atoms, 8×8×8 k-mesh, 202 bands, k·p interpolation between the k-points, spin-polarised): 3.1 min on 16 vCPUs (Intel Xeon)."]}}